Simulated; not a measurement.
{"formula": "C3H8N4O2", "space_group": "P2_1/c", "property": "orbital make-up of the electronic states", "method": {"name": "r²SCAN+rVV10, with Löwdin's projections of the states", "program": "our DFT code", "known_error": "In our tests on 61 crystals, our DFT code and VASP agreed within 0.05 eV on a centre and 1 point on a share nine times in ten, but another choice of orbitals often changes a share by 10 to 60% of itself, and typically moves a centre by 0.1 eV, or by 0.3 for an early metal's d and 0.7 for a metal's p."}, "notes": ["Our DFT code projects the states on free atoms' orbitals, made orthogonal by Löwdin's method, and our own script averages over energy, so counts and shares are approximate.", "A shell's centre is the mean energy of the middle 80% of its filled states, over all its element's atoms, and its marks are the means around their 10% and 90% points. Its count includes its share of the bonds, so a formally empty shell has one too.", "What a shell has below the lowest energy that is counted, as in the 2s bands of N, O and F, is left out, so its count can be short.", "Energies are from the valence-band top, and states are counted down to −12 eV. A shell may have gaps between its marks, so its centre is a mean and needn't be a level. Weight in a distant band can pull a mark far out, and the centre too.", "The shares of the highest filled and the lowest empty state are means over any states that are degenerate with them. Those within 0.3 eV can differ, since a flatter band nearby can outweigh that state.", "The rest of the states lies in shells that aren't named, such as most elements' outer s, or in no orbital, as between the atoms.", "The remaining notes are on the crystal's structure and ground state.", "In a crystal of molecules, the gap in r²SCAN+rVV10 was typically 35 to 45% narrower than by G₀W₀ in our tests."], "caution": "The crystal's structure or ground state is in some doubt; see the notes after the results.", "values": {"filled_shells": {"C 2p": {"electrons_per_atom": 2.7, "centre_eV": -4.75, "lower_mark_eV": -8.6, "upper_mark_eV": -2.6}, "H 1s": {"electrons_per_atom": 0.6, "centre_eV": -5.48, "lower_mark_eV": -9.9, "upper_mark_eV": -2.6}, "O 2p": {"electrons_per_atom": 4.5, "centre_eV": -3.03, "lower_mark_eV": -8.1, "upper_mark_eV": -0.7}, "N 2p": {"electrons_per_atom": 3.2, "centre_eV": -4.9, "lower_mark_eV": -9.2, "upper_mark_eV": -0.5}}, "shares_within_0.3_eV_of_the_valence_band_top_percent": {"N 2p": 72, "O 2p": 14, "C 2p": 9, "H 1s": 3, "the rest": 2}, "shares_within_0.3_eV_of_the_conduction_band_bottom_percent": {"N 2p": 50, "O 2p": 36, "C 2p": 10, "H 1s": 1, "the rest": 4}, "shares_of_the_highest_filled_state_percent": {"N 2p": 71, "C 2p": 12, "O 2p": 12, "H 1s": 4, "the rest": 2}, "shares_of_the_lowest_empty_state_percent": {"N 2p": 49, "O 2p": 36, "C 2p": 10, "H 1s": 1, "the rest": 5}}, "structure": {"cell": {"a": 4.004, "b": 15.74, "c": 9.497, "beta": 108.57}, "sites": [["C", "4e", 0.1683, 0.0988, 0.399], ["C", "4e", 0.2491, 0.0716, 0.2596], ["C", "4e", 0.2129, 0.6241, 0.4625], ["H", "4e", 0.1006, 0.2224, 0.1526], ["H", "4e", 0.0327, 0.1599, 0.3826], ["H", "4e", 0.0037, 0.0518, 0.4295], ["H", "4e", 0.1904, 0.5046, 0.3886], ["H", "4e", 0.2233, 0.7462, 0.5163], ["H", "4e", 0.3836, 0.0104, 0.2767], ["H", "4e", 0.4248, 0.1173, 0.2329], ["H", "4e", 0.4125, 0.1057, 0.4917], ["O", "4e", 0.0593, 0.121, 0.7243], ["O", "4e", 0.426, 0.225, 0.8067], ["N", "4e", 0.0618, 0.5617, 0.3697], ["N", "4e", 0.088, 0.7027, 0.4421], ["N", "4e", 0.327, 0.1499, 0.8178], ["N", "4e", 0.4973, 0.0972, 0.9251]], "relaxed_in": "r²SCAN+rVV10", "starting_structure": "a measured one from the Crystallography Open Database"}, "ground_state": {"method": "r²SCAN+rVV10", "program": "our DFT code", "energy_above_hull_meV_per_atom": 324, "magnetic_order": "none"}, "notes_on_the_results": {"notes": ["The remaining notes are on the crystal's structure and ground state.", "Its volume ends 8% smaller and its cell's a ends 7% shorter than in the measured structure from which it began. The calculation leaves out thermal and zero-point expansion."]}, "run_times": {"this_property": ["Our DFT code, r²SCAN+rVV10 single point with density of states (68 atoms, 63 k-points, 336-point k-mesh for the density of states): 2.1 min on 16 vCPUs (Intel Xeon)."]}}